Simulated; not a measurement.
{"formula": "La2ZrN2Se2", "space_group": "I4/mmm", "property": "vacancy", "of": {"defect": "Zr vacancy", "charge": 0}, "method": {"name": "r²SCAN supercell, relaxed in a fixed cell", "program": "dft", "known_error": "In 25 pure metals the vacancy's energy was 0.3 eV from the measured one on average and up to 1.1 eV off, and five vacancies other than O's in compounds with a gap were 0.2 to 1.1 eV too low; no alloy or metallic compound was checked, and of magnetic compounds only two oxides, whose O vacancies were 0.3 and 0.9 eV too high."}, "notes": ["Only the neutral defect was calculated, though in a crystal with a gap a charged one may cost less."], "values": {"formation_energy_with_its_atom_put_in_its_element_eV": null, "element_as": null, "change_of_net_moment_muB": null}, "structure": {"cell": {"a": 4.3, "c": 15.419}, "sites": [["La", "4e", 0, 0, 0.3863], ["Zr", "2a", 0, 0, 0], ["N", "4c", 0, 0.5, 0], ["Se", "4e", 0, 0, 0.1784]], "relaxed_in": "r²SCAN", "starting_structure": "a calculated one from the Alexandria database"}, "ground_state": {"method": "r²SCAN", "program": "dft", "energy_above_hull_meV_per_atom": 39, "magnetic_order": "none"}, "notes_on_the_results": {"notes": ["Its energy isn't settled. Of the 36 atoms over 5.1 Å away, it moves 2 by more than the 0.5 Å that is allowed. The largest such move is N's 0.52 Å, so the supercell may be too small for it, or the crystal unstable. The crystal itself has a lower form, into which the defect lets it relax. With the atom put back, the supercell of 63 atoms relaxes to 4 meV per atom under the crystal, or 0.27 eV in all. There N has moved furthest, by 0.39 Å, and to within 0.1 Å the space group is Fmm2. In a supercell of 63 atoms that repeats every 11.9 Å, the calculation gave 6.56 eV for the vacancy, against ω-Zr (space group P6/mmm, lower in r²SCAN than its usual form). The vacancy is set against the supercell relaxed without it, which lies 0.27 eV under the undistorted crystal. A lone vacancy's energy in this crystal may be very different, so nothing here counts as a value. A learned potential (PET-OMat) finds the crystal itself ready to distort, as DFT does, so DFT started from the undistorted crystal. There was no general search for other minima, and one may be lower. Six further starting structures for DFT had a new bond or two between the vacancy's anions, or one anion moved into the empty site. One of the first kind gave the lowest form. Its lead over the other forms may include the crystal's own gain.", "The remaining notes are on the crystal's structure and ground state.", "At its size, the gap in r²SCAN is typically 20 to 40% too narrow, by our tests, and can be under half the real one."]}, "run_times": {"this_property": ["The learned potential PET-OMat, relaxations of a supercell with a vacancy (62 atoms, 1 defect position): 40 s on 16 vCPUs (AMD EPYC).", "r²SCAN relaxation in a fixed cell, 10 runs (2×2×2 k-mesh): from 29 s (63 atoms, 6 steps) to 2.5 min (62 atoms, 21 steps) on 16 vCPUs, summing to 12 min.", "r²SCAN single point, 16 runs: from 26 s to 2.6 min (both of those: 62 atoms, 2×2×2 k-mesh, spin-polarised) on 16 vCPUs, summing to 17 min.", "r²SCAN single point (7 atoms, 72 k-points): 6 s on 4 vCPUs (Intel Xeon).", "Together these used 7.9 vCPU-hours.", "Its runs, timed or not, include those on the perfect crystal, but not any shared ones behind its element's energy."]}}